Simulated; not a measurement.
{"formula": "Sr3AlSb3", "space_group": "Cmce", "property": "point defect", "of": {"defect": "Li on Sr's site", "site": ["Sr", "8f", 0, 0.1888, 0.1466]}, "method": {"name": "DD-RSH-CAM supercell at one k-point, with the atoms held where r²SCAN+rVV10 left them after a search in PBEsol, and corrected for its size", "program": "VASP 6.6.1, with our DFT code for the band gap and the permittivities, and pydefect 0.10.1 for the correction", "known_error": "Four deep acceptors' levels were 0.4 to 1.2 eV deeper than measured."}, "notes": ["The remaining notes are on the crystal's structure and ground state.", "Without spin–orbit coupling, a narrow gap in r²SCAN+rVV10 of a compound of Sb, Te, Hg or Tl can be too wide as well as too narrow.", "With spin–orbit coupling a gap in r²SCAN+rVV10 is usually too narrow, so it needn't be nearer the real one than the gap without."], "caution": "Some of these results are doubtful; see the notes after them.", "values": {"host_band_gap_eV": 1.11, "stable_charges": [0, -1], "transition_levels": [{"charges": "0/-1", "above_valence_band_eV": null, "below_conduction_band_eV": null}]}, "structure": {"cell": {"a": 20.421, "b": 6.906, "c": 13.524}, "sites": [["Sr", "8f", 0, 0.1888, 0.1466], ["Sr", "16g", 0.1758, 0.1968, 0.8703], ["Al", "8d", 0.4138, 0, 0], ["Sb", "8f", 0, 0.2125, 0.3929], ["Sb", "16g", 0.1605, 0.2115, 0.6223]], "relaxed_in": "r²SCAN+rVV10", "starting_structure": "a calculated one from the Materials Project"}, "ground_state": {"method": "r²SCAN+rVV10", "program": "our DFT code", "energy_above_hull_meV_per_atom": 0, "magnetic_order": "none"}, "notes_on_the_results": {"notes": ["Charges from +1 to −1 were calculated, in a supercell of 56 atoms whose images lie 10.8 Å apart. There, at one k-point, VASP relaxed seven defect structures with PBEsol, and then, with r²SCAN+rVV10, the best at each charge that the defect held. A relaxation stops, often at its first step in the second functional, once it is predicted to gain under 4 meV more in the first or 8 meV in the second, and that gain is counted. One that runs out of steps may have up to 50 meV left. The size correction (after Kumagai and Oba) uses a static permittivity of 15.0 to 16.7 by axis. Of two sites it is on the one that is lowest at a charge of −1, by 0.11 eV in PBEsol. Its other charges were started only there, and on another site its levels may differ.", "VASP then ran DD-RSH-CAM on two of the defect's structures and on the perfect cell, with the atoms held. Those are the states that were stable in r²SCAN or might become so, and the hybrid hasn't tested any other charge. The valence-band top is the perfect cell's highest level, moved by r²SCAN's step from its k-point to the true top, and the gap of 1.1 eV is DD-RSH-CAM's by our DFT code. These values leave out spin–orbit coupling, which narrows the ground state's gap by 0.18 eV. DD-RSH-CAM's share of exact exchange falls from 100% at short range to 11% at long range, which is the inverse of the crystal's electronic permittivity, and is half way between at 0.4 Å.", "A carrier that is widely spread in r²SCAN isn't shown to be localised in the hybrid. In so small a cell its exchange with itself and the size correction then make its level too deep, so that isn't settled. In our tests such acceptors came out 0.15 to 0.35 eV deeper than measured.", "As the Fermi level rises through the gap, the defect's charge goes from 0 to −1. (0/−1) isn't settled, and came out 0.07 eV above the valence-band top and 1.04 eV below the conduction-band bottom. No positive state was found to be stable in the gap.", "Counting from the valence-band top, the study from r²SCAN+rVV10's energies, in HSE06's gap of 1.0 eV, has (0/−1) shallow, about 0.026 eV from its own band's edge by a hydrogen-like model.", "At a charge of −1, it has 6 Sb at 3.18 to 3.82 Å and 2 Al at 3.34 Å, where Sr had 6 Sb at 3.33 to 3.66 Å and 2 Al at 3.41 Å. At a charge of 0, with one unpaired electron, it has 5 Sb at 3.14 to 3.50 Å and 2 Al at 3.30 to 3.38 Å, where Sr had 6 Sb at 3.33 to 3.66 Å and 2 Al at 3.41 Å.", "Places off the site weren't searched at a charge of −1, and so small an ion may lie lower at one. Only the nearest neighbours are listed, so longer bonds may be left out.", "The remaining notes are on the crystal's structure and ground state.", "The ground state's band edges weren't searched for again with spin–orbit coupling, so its gap with that may be too wide."]}, "run_times": {"this_property": ["Our DFT code, r²SCAN DFPT permittivity and Born charges with their ground state (28 atoms, 48 k-points, 192-point k-mesh for the field's response in a reduced basis): 8.8 min on 32 vCPUs (AMD EPYC).", "Our DFT code, RPA@r²SCAN dielectric matrix at one q-point with its ground state (28 atoms, 3 k-points, 3,978 empty bands, 100 eV screening cutoff): 16 min on 16 vCPUs (AMD EPYC).", "Our DFT code, DD-RSH-CAM single point (28 atoms, 6 k-points): 82 s on 32 vCPUs (AMD EPYC).", "Our DFT code, r²SCAN single point (28 atoms, 12 k-points): 20 s on 4 vCPUs (Intel Xeon).", "Our DFT code, r²SCAN single point (28 atoms, 48 k-points): 72 s on 16 vCPUs (Intel Xeon).", "Our DFT code, r²SCAN single point with band energies, 3 runs (28 atoms): from 20 s (45 k-points, bands at 4 k-points) to 64 s (45 k-points, bands at 49 k-points) on 16 vCPUs (Intel Xeon), summing to 1.9 min.", "Our DFT code, HSE06 single point (28 atoms, 6 k-points): 78 s on 32 vCPUs (Intel Xeon).", "Our DFT code, r²SCAN DFPT Γ-point phonons, permittivity and Born charges with their ground state (28 atoms, 45 k-points, 128-point k-mesh for the field's response in a reduced basis): 33 min on 32 vCPUs (Intel Xeon).", "pydefect, finite-size charge corrections, 11 runs: 2 to 3 s each on 4 vCPUs (AMD EPYC), summing to 27 s.", "Its runs, timed or not, include those on the perfect crystal, and the semilocal search for the defect's structures."]}}